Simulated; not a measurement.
{"material": "amorphous SiO₂/largely crystalline HfO₂ with an oxide layer of Ag", "family": "dipole layers between amorphous silica and largely crystalline hafnia", "design": {"dopant": "Ag", "codopant": null, "share": 50}, "added_cations_1e14_per_cm2": {"Ag": 7.26}, "method": "Learned potentials made this structure. NEP89 quenched the two films, and PET-MAD relaxed them, and then, with every mass set to 25 u, melted the middle of the stack at 5000 K, held it at 3200 K for 4.5 ps, cooled it to 1400 K in 9 ps and then to 100 K, and relaxed it. r²SCAN at 500 eV (PAW, Γ point, dipole correction) then relaxed it for up to 12 steps, towards 0.12 eV/Å. Atoms tagged 0 stayed where the potentials put them, and those tagged 2 moved as one body. The undoped stacks' and crystalline oxides' values were calculated beforehand in the DFT code, with the same PAW files. A threshold shift is the vacuum step of a blank, which is the same stack with a layer of HfO₂, less this stack's.", "check_against_measurements": "This method missed its check: for six elements, differences between mean shifts were 0.32 V off, where 0.25 was allowed and predicting no change gives 0.44. That supports a large change's direction, and not its size. The other quantities are unchecked. No measured shift was compared for Ag.", "limits": "There is no silicon channel, gate metal or fixed charge, and the layer was put at the interface by hand. The potentials have no explicit long-range electrostatics. PET-MAD's energies favour large dipoles more than r²SCAN's do, so it probably exaggerates differences between layers. The slab's free faces can set its gap. The melt's height is fixed by an assumed volume for each oxide, which the added thickness mostly repeats.", "note": "This is one small glass. Its step scatters from glass to glass by 0.6 to 1.2 V, depending on the layer, so only the mean of many is a prediction. A state's shares are as the DFT code divides it among the atoms, and another division would give other shares.", "zero_of_the_shifts": "The blank only adds HfO₂ to HfO₂, which should shift nothing, yet its vacuum step lies 0.26 ± 0.05 V from that of the stack with no layer, for an unknown cause. So the zero of these shifts is unsure by about that much, and those from the blank were mostly more negative than the measured ones.", "threshold_shift_of_all_cells_V": {"mean": -0.943, "standard_error": 0.082, "cells": 121, "mean_from_the_stack_with_no_layer": -0.669}, "r2SCAN": {"vacuum_step_hafnia_less_silica_eV": 0.087, "slab_gap_eV": 1.816, "highest_filled_state_shares": {"O": 0.43, "Si": 0.01, "Hf": 0.02, "Ag": 0.54}, "lowest_empty_state_shares": {"O": 0.4, "Si": 0.04, "Hf": 0.03, "Ag": 0.53}, "threshold_shift_V": -1.636, "largest_force_left_eV_per_angstrom": 0.104, "dopants": {"Ag": {"effective_coordination_number": 2.3, "oxygen_bond_angstrom": 2.199, "share_of_its_oxygens_on_Si": 0.69, "share_of_its_oxygens_on_Hf": 0.54}}, "Si_O_Si_bridges": 43, "oxygens_on_one_Si": 9, "O_O_bonds": 0}, "structure_from_the_learned_potentials": {"cell_angstrom": [10.5, 10.5, 28.0], "elements": "O O Si O O O O O O O Si O O O Si Si O O Si Si O O Si Si O O Si O Si Si O Si Si Si Si Si O Si Si O Si O Si O O O O O Si O O O O O O Si O O O O O O O Si O O Si O O O O O Hf O O Hf O O O O O Hf Hf Hf O Hf O O O O Hf O O O Hf O O Hf Hf O O O O O O O Hf O O O Hf Hf Hf O O O O O O O O Hf O O O Hf Hf Hf O Hf O Hf O O Hf O O O O Hf Hf Hf O O Ag Ag O O Ag O Ag Ag Ag Ag Ag O", "tags": "010111010010110100001001011111000111000000000101000011110111110111111000211212212211112222212211112211211212211121122121221121121222211211221221111111111111", "positions_angstrom": [[8.918, 8.432, 8.219], [2.849, 10.316, 12.148], [9.775, 1.052, 6.985], [7.873, 10.2, 10.04], [9.438, 8.001, 10.712], [5.367, 0.494, 10.879], [4.837, 8.443, 7.817], [9.807, 6.241, 12.814], [6.283, 1.078, 8.433], [0.777, 1.049, 6.398], [5.743, 7.353, 11.021], [5.702, 6.305, 5.388], [0.621, 0.198, 10.811], [4.783, 6.524, 9.835], [7.134, 6.383, 6.261], [1.178, 10.291, 12.291], [3.78, 4.45, 5.134], [2.109, 9.531, 5.273], [1.842, 8.138, 6.114], [5.511, 2.351, 7.787], [8.531, 8.658, 13.069], [2.535, 3.349, 7.087], [4.111, 5.93, 5.784], [8.656, 3.348, 10.289], [6.579, 3.515, 7.564], [0.625, 8.752, 12.566], [0.397, 1.445, 9.814], [3.933, 4.282, 11.644], [9.697, 7.856, 12.382], [8.285, 8.65, 9.727], [4.159, 5.885, 7.408], [8.142, 3.76, 7.286], [2.794, 3.078, 8.656], [10.498, 2.052, 14.41], [3.185, 5.24, 10.683], [9.151, 4.709, 13.027], [8.94, 2.442, 6.686], [2.239, 0.499, 5.971], [9.228, 8.556, 6.628], [8.087, 7.658, 5.859], [5.133, 6.892, 8.251], [8.111, 5.044, 6.261], [3.501, 2.99, 5.823], [4.367, 2.756, 8.856], [4.866, 2.257, 6.313], [10.106, 2.646, 10.526], [2.849, 6.98, 5.465], [7.605, 4.745, 16.935], [3.508, 9.333, 8.146], [3.264, 0.193, 7.252], [6.653, 6.576, 7.803], [2.259, 8.384, 7.683], [6.871, 7.912, 9.982], [2.368, 6.51, 11.157], [1.21, 2.271, 15.512], [4.101, 9.959, 11.128], [0.204, 7.961, 6.171], [2.52, 4.51, 9.398], [7.443, 2.253, 10.432], [6.311, 6.487, 12.174], [4.786, 8.566, 11.563], [0.577, 0.88, 13.358], [8.663, 4.085, 8.797], [6.724, 0.856, 9.998], [3.368, 9.712, 9.685], [8.569, 4.356, 11.542], [7.404, 5.416, 15.424], [1.835, 1.945, 9.267], [10.174, 3.493, 13.584], [9.102, 10.183, 6.376], [2.8, 1.732, 5.04], [9.939, 0.973, 8.605], [10.472, 8.219, 22.533], [5.259, 0.148, 19.302], [10.109, 2.462, 18.028], [6.971, 2.972, 22.535], [1.707, 8.204, 19.039], [1.724, 4.265, 22.907], [3.472, 1.496, 21.146], [4.998, 8.225, 18.706], [10.47, 9.471, 20.949], [3.472, 2.97, 22.533], [5.441, 1.328, 17.56], [10.454, 9.229, 18.832], [7.024, 10.362, 17.257], [8.846, 6.66, 17.513], [8.722, 1.826, 22.96], [3.472, 6.747, 21.148], [6.973, 6.746, 21.147], [8.72, 9.515, 22.907], [8.722, 5.634, 21.435], [8.78, 0.129, 19.236], [10.472, 6.749, 21.144], [1.72, 1.824, 22.958], [1.529, 1.414, 17.483], [4.964, 3.148, 18.283], [3.412, 0.607, 17.424], [0.168, 4.179, 18.836], [3.472, 8.22, 22.535], [5.221, 1.824, 22.959], [1.61, 0.275, 19.273], [0.044, 5.379, 17.308], [10.471, 1.498, 21.147], [6.894, 7.428, 17.493], [8.417, 6.663, 15.53], [5.222, 7.074, 22.959], [4.943, 7.241, 16.772], [6.971, 9.47, 20.951], [10.471, 4.221, 20.953], [5.005, 8.257, 15.111], [6.895, 9.044, 18.835], [8.747, 1.102, 17.387], [6.973, 8.219, 22.534], [10.413, 7.918, 17.204], [1.745, 5.498, 19.304], [5.217, 4.265, 22.908], [8.718, 4.266, 22.909], [3.149, 8.32, 17.01], [6.972, 1.497, 21.148], [5.408, 1.765, 15.645], [8.724, 7.074, 22.96], [5.222, 0.384, 21.434], [8.728, 8.063, 19.08], [2.029, 3.131, 18.408], [3.471, 4.22, 20.95], [3.542, 4.473, 18.84], [6.878, 4.165, 18.764], [1.72, 0.385, 21.432], [5.346, 5.399, 19.34], [5.221, 5.635, 21.435], [5.221, 9.514, 22.908], [8.72, 0.385, 21.434], [6.971, 4.219, 20.952], [3.569, 5.717, 17.296], [3.352, 9.422, 18.753], [1.72, 9.515, 22.906], [9.19, 1.567, 15.28], [8.715, 5.164, 19.235], [3.472, 9.469, 20.95], [10.472, 2.97, 22.535], [1.69, 6.878, 17.258], [1.721, 5.635, 21.435], [1.72, 7.074, 22.96], [7.899, 4.617, 14.08], [6.692, 8.094, 13.921], [5.17, 10.312, 14.994], [7.292, 2.295, 18.191], [0.028, 0.035, 17.206], [1.105, 7.74, 9.791], [5.791, 5.666, 15.391], [1.696, 4.391, 15.287], [8.18, 10.267, 14.534], [4.407, 3.688, 15.511], [5.169, 4.896, 13.262], [2.297, 6.581, 13.326], [1.846, 6.468, 15.343]]}, "structure_after_r2SCAN": {"cell_angstrom": [10.5, 10.5, 28.0], "elements": "O O Si O O O O O O O Si O O O Si Si O O Si Si O O Si Si O O Si O Si Si O Si Si Si Si Si O Si Si O Si O Si O O O O O Si O O O O O O Si O O O O O O O Si O O Si O O O O O Hf O O Hf O O O O O Hf Hf Hf O Hf O O O O Hf O O O Hf O O Hf Hf O O O O O O O Hf O O O Hf Hf Hf O O O O O O O O Hf O O O Hf Hf Hf O Hf O Hf O O Hf O O O O Hf Hf Hf O O Ag Ag O O Ag O Ag Ag Ag Ag Ag O", "tags": "010111010010110100001001011111000111000000000101000011110111110111111000211212212211112222212211112211211212211121122121221121121222211211221221111111111111", "positions_angstrom": [[8.918, 8.432, 8.219], [2.962, 10.418, 12.111], [9.775, 1.052, 6.985], [7.934, 10.283, 10.021], [9.488, 8.116, 10.671], [5.438, 0.518, 10.89], [4.837, 8.443, 7.817], [9.957, 6.436, 12.673], [6.283, 1.078, 8.433], [0.777, 1.049, 6.398], [5.836, 7.4, 10.994], [5.702, 6.305, 5.388], [0.695, 0.218, 10.765], [4.848, 6.513, 9.834], [7.134, 6.383, 6.261], [1.304, 10.405, 12.244], [3.78, 4.45, 5.134], [2.109, 9.531, 5.273], [1.842, 8.138, 6.114], [5.511, 2.351, 7.787], [8.738, 8.988, 12.964], [2.535, 3.349, 7.087], [4.111, 5.93, 5.784], [8.678, 3.395, 10.292], [6.579, 3.515, 7.564], [0.781, 8.869, 12.52], [0.395, 1.459, 9.804], [4.06, 4.498, 11.666], [9.822, 8.052, 12.333], [8.313, 8.729, 9.716], [4.159, 5.885, 7.408], [8.142, 3.76, 7.286], [2.794, 3.078, 8.656], [10.758, 2.351, 14.193], [3.292, 5.35, 10.62], [9.322, 4.914, 12.878], [8.94, 2.442, 6.686], [2.239, 0.499, 5.971], [9.228, 8.556, 6.628], [8.087, 7.658, 5.859], [5.133, 6.892, 8.251], [8.111, 5.044, 6.261], [3.501, 2.99, 5.823], [4.367, 2.756, 8.856], [4.866, 2.257, 6.313], [10.099, 2.642, 10.528], [2.849, 6.98, 5.465], [7.893, 5.24, 16.725], [3.508, 9.333, 8.146], [3.264, 0.193, 7.252], [6.653, 6.576, 7.803], [2.259, 8.384, 7.683], [6.874, 8.022, 9.904], [2.438, 6.63, 10.977], [1.487, 2.658, 15.236], [4.176, 9.984, 11.106], [0.204, 7.961, 6.171], [2.587, 4.51, 9.416], [7.446, 2.32, 10.439], [6.53, 6.582, 12.103], [4.814, 8.564, 11.517], [0.763, 1.082, 13.232], [8.663, 4.085, 8.797], [6.764, 0.909, 9.998], [3.427, 9.753, 9.67], [8.663, 4.505, 11.443], [7.66, 5.813, 15.195], [1.817, 1.966, 9.236], [10.432, 3.747, 13.322], [9.102, 10.183, 6.376], [2.8, 1.732, 5.04], [9.939, 0.973, 8.605], [10.819, 8.728, 22.243], [5.603, 0.64, 19.01], [10.449, 2.947, 17.759], [7.319, 3.481, 22.246], [2.023, 8.707, 18.786], [2.072, 4.774, 22.617], [3.819, 2.005, 20.856], [5.327, 8.717, 18.417], [10.817, 9.98, 20.66], [3.819, 3.479, 22.243], [5.791, 1.812, 17.281], [10.768, 9.704, 18.554], [7.363, 10.853, 16.963], [9.144, 7.14, 17.209], [9.069, 2.335, 22.67], [3.819, 7.256, 20.858], [7.32, 7.255, 20.857], [9.067, 10.024, 22.618], [9.069, 6.143, 21.145], [9.114, 0.616, 18.967], [10.82, 7.258, 20.854], [2.068, 2.333, 22.668], [1.859, 1.894, 17.228], [5.299, 3.641, 18.0], [3.748, 1.103, 17.148], [0.495, 4.674, 18.547], [3.819, 8.73, 22.245], [5.569, 2.333, 22.669], [1.952, 0.779, 18.997], [0.346, 5.844, 17.015], [10.818, 2.007, 20.857], [7.219, 7.98, 17.144], [8.697, 7.046, 15.218], [5.57, 7.583, 22.67], [5.24, 7.716, 16.487], [7.318, 9.979, 20.661], [10.818, 4.73, 20.663], [5.104, 8.663, 14.788], [7.221, 9.539, 18.537], [9.081, 1.588, 17.14], [7.32, 8.728, 22.244], [10.724, 8.387, 16.932], [2.077, 6.006, 19.001], [5.565, 4.774, 22.618], [9.066, 4.775, 22.62], [3.449, 8.8, 16.765], [7.319, 2.006, 20.858], [5.756, 2.179, 15.358], [9.071, 7.583, 22.67], [5.569, 0.893, 21.145], [9.038, 8.543, 18.79], [2.363, 3.646, 18.086], [3.819, 4.73, 20.66], [3.881, 4.966, 18.551], [7.197, 4.636, 18.522], [2.068, 0.894, 21.142], [5.68, 5.904, 19.05], [5.569, 6.144, 21.145], [5.568, 10.024, 22.618], [9.068, 0.894, 21.144], [7.319, 4.728, 20.662], [3.892, 6.192, 17.006], [3.682, 9.916, 18.468], [2.067, 10.024, 22.616], [9.436, 1.945, 15.053], [9.051, 5.67, 18.957], [3.819, 9.978, 20.66], [10.819, 3.479, 22.246], [2.0, 7.354, 17.034], [2.068, 6.144, 21.145], [2.068, 7.583, 22.67], [8.147, 4.831, 13.99], [6.877, 8.499, 13.745], [5.324, 10.728, 14.721], [7.622, 2.782, 17.915], [0.363, 0.512, 16.948], [1.007, 7.642, 9.692], [6.058, 6.1, 15.184], [1.88, 4.83, 14.986], [8.198, 10.76, 14.276], [4.437, 3.922, 15.384], [4.98, 5.483, 13.342], [2.522, 6.959, 13.116], [2.092, 6.928, 15.128]]}, "run_times": ["melt and quench of 2 cells with the learned potential PET-MAD, 64 runs (156 atoms): 2,082 to 5,046 s each on 4 vCPUs (AMD EPYC, Intel Xeon).", "r²SCAN relaxation, 124 runs (156 atoms): 103 to 966 s each on 16 vCPUs (AMD EPYC, Intel Xeon).", "HSE06 single point, 4 runs (156 atoms): 426 to 676 s each on 16 vCPUs (AMD EPYC, Intel Xeon)."]}